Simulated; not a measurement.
{"formula": "Fr3PdF5", "space_group": "P4/mbm", "property": "refractive index and optical absorption", "method": {"name": "r²SCAN by independent particles, moved to HSE06's gap, without excitons, local fields, phonons or spin–orbit coupling", "program": "dft", "known_error": "In our tests on 54 crystals with direct gaps over 1.2 eV, it missed the refractive index measured below the gap by 3% on average, while Abbe numbers were about a quarter too high, and absorption near the edge was often only half the measured."}, "notes": ["If this gap lies between the filled and the empty d levels of Pd, excitations within that shell can absorb light far below it.", "The onsets share the error of HSE06's gap. We have no test on such crystals, and in our tests on nine compounds of Pd, Pt or Ir without moments, none an oxide, fluoride or chloride, HSE06 missed the measured gap by 0.3 eV on average, either way.", "The remaining notes are on the crystal's structure and ground state.", "Nearly all the compounds of Fr from which the hull is built are copies of like elements' compounds, so a missing competing phase is likelier than usual.", "In our tests on compounds of Rh, Ir, Pd, Pt or Au with oxygen or a halogen, the gap in r²SCAN was typically 30 to 50% narrower than HSE06's, which may itself be too wide.", "With spin–orbit coupling a gap in r²SCAN is usually too narrow, so it needn't be nearer the real one than the gap without."], "caution": "Some of these results are doubtful; see the notes after them.", "structure": {"cell": {"a": 8.075, "c": 6.746}, "sites": [["Fr", "2a", 0, 0, 0], ["Fr", "4h", 0.1779, 0.6779, 0.5], ["Pd", "2d", 0, 0.5, 0], ["F", "2b", 0, 0, 0.5], ["F", "8k", 0.3757, 0.8757, 0.2019]], "relaxed_in": "r²SCAN", "starting_structure": "a guess, made by putting other elements into another crystal's structure, with its cell estimated from like compounds, by learned potentials and a fit to DFT's volumes"}, "values": {"refractive_index_at_long_wavelengths": 1.6, "electronic_permittivity": 2.57, "refractive_index_at_589_nm": 1.62, "refractive_index_at_589_nm_by_polarisation": {"across c": 1.61, "along c": 1.63}, "birefringence_at_long_wavelengths": 0.013, "birefringence_at_589_nm": 0.014, "abbe_number": 60, "onset_of_direct_absorption_at_1_per_μm_eV": 4.73, "onset_above_band_gap_eV": 0.05, "onset_of_direct_absorption_at_10_per_μm_eV": 7.04, "direct_absorption_at_589_nm_per_μm": 0, "efficiency_of_an_ideal_solar_cell_0.5_μm_thick_by_direct_absorption_percent": 0.0}, "ground_state": {"method": "r²SCAN", "program": "dft", "energy_above_hull_meV_per_atom": 0, "magnetic_order": "none"}, "notes_on_the_results": {"notes": ["Every transition is moved up by 1.94 eV, which makes the least direct gap 4.72 eV, as in HSE06. The band gap in HSE06 is 4.68 eV, and without phonons nothing is absorbed between the two.", "The transition across r²SCAN's least direct gap, at Γ, is forbidden or nearly so: its Kane energy 2|p|²/m is under 0.01 eV. The first transition at that point whose mean Kane energy is 1 eV or more lies 2.71 eV higher.", "The polarisations' onsets lie close together: their spread, from where one reaches 1 per μm to where all do, is 0.02 eV.", "Up to 12 eV, the mean ε₂, smoothed by 0.1 eV, has peaks of 1.8 at 7.5 eV, 3.8 at 8.2 eV and 1.3 at 10.5 eV.", "Spin–orbit coupling, which is left out, narrows the least direct gap by 0.14 eV, and may move the onsets by as much."]}, "run_times": {"this_property": ["HSE06 single point with band energies (18 atoms, 16 k-points, bands at 1 k-point): 23 s on 32 vCPUs (Intel Xeon).", "r²SCAN single point with independent-particle optics, 2 runs (18 atoms, 48 k-points): 68 s (1 k-point for the optics, 46 empty bands) and 18 min (91 empty bands, k·p interpolation between the k-points) on 4 vCPUs (Intel Xeon).", "Together these used 89 vCPU-minutes."]}}